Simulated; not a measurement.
{"property": "core-level binding energies and their shifts (XPS)", "surface": "amorphous SiO₂ with 4.1 OH per nm²", "species": "F2 (fluorine), after a reaction on the surface. It is split into F (bonded to the surface's Si) and FHO (with OH from the slab, with no bond to the surface). Within the adsorbate 1 F–F bond opened. Within the slab 1 Si–O bond opened.", "structure_from": "r²SCAN+rVV10 in our DFT code relaxed it, after a search with a learned potential. That search was for the whole adsorbate and met this product on the way, so other products may lie lower, and the barrier to it wasn't calculated. In that functional it lies at -2.08 eV from the clean slab and the free adsorbate.", "series": ["Core levels of the products of the adsorption of fluorinating gases on amorphous SiO₂ with 4.1 OH per nm², changing the gas", "Core levels of the products of the adsorption of F2 on hydroxylated amorphous oxides, changing the oxide", "Core levels of the products of the adsorption of F2 on hydroxylated SiO₂, changing its form and face", "Core levels of the products of the adsorption of F2 on the metals, nitrides and oxides that meet in selective deposition, changing the surface", "Core levels of the products of the adsorption of F2 on amorphous SiO₂, changing how the surface is ended"], "slab": "The slab was cut from a glass that the learned potential PET-MAD-S 1.6 quenched from the melt, and that r²SCAN+rVV10 relaxed to zero stress. Its lower part is held, and the cut bonds there are capped with H or OH. That potential chose which silanols to condense, and annealed the top, and r²SCAN+rVV10 then chose among several forms. Here its cell has 60 O, 29 Si, 12 H and 2 F in all, on 1.45 nm², which makes 0.69 of the added species per nm². This is one patch of 1.5 nm² of one glass, whose sites differ from each other and from other patches'. It has strained small rings, and hollows about 5 Å deep. The clean face is metastable, as a rearranged form of a slab of 101 atoms lies about 1.6 eV lower in r²SCAN+rVV10.", "definition": "A binding energy is the energy that takes one electron out of that atom's core shell, with the other electrons relaxed and the nuclei held, as in the main line of an X-ray photoelectron spectrum (XPS). It counts from the clean face's vacuum level, with the substrate's own lines held where they are on the clean face, as spectra are aligned in practice. A measured spectrum counts from the sample's Fermi level, and so lies several eV lower, so it's the distances between the lines here, the substrate's included, that compare with one. A shift is this line less the other, so that a positive one is a higher binding energy. Its initial-state part is the change in the depth of the shell's Kohn–Sham level without a hole, and its final-state part is the rest, which is negative where the hole is better screened. Satellites, multiplets and vibrations are left out.", "method": "Plane-wave PAW DFT in VASP 6.6.1, in r²SCAN, HSE06 and PBEsol, all on that one structure, with a cutoff of 450 eV, real-space projectors, Gaussian smearing of 0.05 eV, the Γ point, and the Coulomb kernel cut off across the vacuum. The PAW files are O, Si_GW, H and F. Each energy is the difference of two self-consistent total energies, with and without the hole (ΔSCF). The hole is spherical and has no spin, and the rest of the core is frozen. The runs have no spin. The electron leaves the slab. Our own classical correction turns the thin slab, with a hole in every cell, into a thick solid with one hole. It treats the hole as a charge in a layered dielectric (after Komsa and Pasquarello, Phys. Rev. Lett. 110, 095505, 2013), whose permittivity is the slab's own answer to a field in r²SCAN. With a hole the bands' fillings are held, with few or no empty bands, so VASP's warnings of too few bands and of their order are expected. The energy is minimised until a step gains under 3 meV, or for at most 16 steps (twice, if those still gain over 30), in PBEsol from the ground state's orbitals, and then in each other functional from the last one's. That aims at the state which grows out of the ground state, though where the hole pulls an empty level down, electrons can drift into it. Charges are Bader's, from critic2, and count the hole's own. They're only a rough guide to a shift, since a hole makes its atom's basin swell, and the border between two atoms of one element moves easily. So a species' gain of Bader electrons overstates what the hole draws from the slab, most of all where its atom is bonded to the surface. A bond here is a distance within about 0.4 Å of the sum of two covalent radii.", "scale": "The calculation gives only differences, so each functional is made to match one measured line of each element, which no shift depends on: F 1s at 694.31 eV in HF gas (as given by Beach, 1985); Si 2p3/2 at 107.1 eV in SiH4 gas (our estimate from the 107.3 eV that Ozaki et al., 2016 give for Si 2p, which we take for the doublet's centre); O 1s at 539.9 eV in H2O gas (as given by Ozaki et al., 2016).", "known_errors": "Our lab check was on OH, water and small molecules on oxides, half of them on TiO₂. r²SCAN missed 14 measured shifts between two lines of one element in one sample by 0.30 eV on average, or 11% of their mean size (HSE06 by 0.31 eV and PBEsol by 0.29 eV), and by 1.1 at most, and had the right sign in 14 of the 14 of 0.2 eV or more. It missed 4 distances between lines of unlike elements by 0.34 eV on average, or 0.16% (HSE06 by 0.26 eV and PBEsol by 0.53 eV), and by 0.5 at most. That met our own marks. It had no case like this one, with such a species on this sort of substrate, so these values' errors may be larger. On the molecules by which we chose the PAW files, r²SCAN's shifts differed on average from those of all-electron PySCF, whose whole core relaxes, by 0.03 eV for F (3%; 8 molecules; 0.01 eV in the final-state part alone), 0.18 eV for Si (7%; 6 molecules; 0.11 eV in the final-state part alone) and 0.03 eV for O (2%; 8 molecules; 0.05 eV in the final-state part alone). In tests on a few insulators and semiconductors, a line moved by 0.03 eV on average and 0.16 at most with the holes twice as far apart, at the same coverage (21 holes, in PBEsol); by 0.03 eV on average and 0.10 at most with a thicker slab (9 holes, in PBEsol); by 0.01 eV on average and 0.08 at most with a finer k-mesh (15 holes, in PBEsol); by 0.03 eV on average and 0.13 at most with a cutoff of 600 eV and exact projectors (9 holes, in r²SCAN). Between our thin slabs of one compound, the distance of the substrate's own lines from each other varies by up to about 0.4 eV (0.7 in SrTiO₃). No shift of a surface species from a free molecule was checked against measurements, and such a one also has the error of the face's vacuum level. The lines are for this coverage, and include the field of the species in the other cells. In three PBEsol tests outside metals, a quarter of the coverage moved a line by 0.14 to 0.37 eV, or 14 to 27% of the species' change to the vacuum level. A line also depends on its structure: bonds 0.02 Å shorter moved one molecule's Hf 4f by 0.22 eV.", "substrate": {"about": "Its own lines are of a hole on one atom near the clean slab's middle, which is only 5 Å under its outermost atoms, moved by their initial-state shifts to the mean of that element's atoms there.", "binding_energy_eV": {"Si 2p3/2": {"r²SCAN": 108.86, "HSE06": 108.91, "PBEsol": 108.59}, "O 1s": {"r²SCAN": 538.2, "HSE06": 538.17, "PBEsol": 538.16}}, "standard_deviation_of_those_atoms'_levels_in_r²SCAN_eV": {"Si": 0.18, "O": 0.16}, "electronic_permittivity_in_the_slab's_middle_in_r²SCAN": 2.3, "change_of_the_vacuum_level_from_the_clean_face's_in_r²SCAN_eV": 0.56}, "lines": [{"line": "F 1s", "atom": "F1", "which_is": "F, bonded to O of the surface", "atoms_like_it_with_itself": 1, "bond_lengths_ang": {"surface O": [1.43]}, "height_over_the_clean_face's_outermost_heavy_atom_ang": -1.3, "rerun": "So r²SCAN and HSE06 were run again from r²SCAN's own ground state, which stops sooner, with less of that transfer, and those are the values here. Where a transfer is real, the first value may be the better one. PBEsol's correction for the images takes the new dipole too. At first r²SCAN gave 692.60 eV.", "doubt": "Its energy was slow to settle, probably as electrons drifted into a level that the hole pulls down. So every functional's value may include some or all of that transfer, and a measured line may be split, or lie higher. ", "binding_energy_eV": {"r²SCAN": 692.82, "HSE06": 693.19, "PBEsol": 692.59}, "shifts": [{"from": "free F2's F bonded to F", "eV": {"r²SCAN": -3.93, "HSE06": -3.54, "PBEsol": -4.25}, "initial-state_part_in_r²SCAN_eV": -1.21, "final-state_part_in_r²SCAN_eV": -2.72}], "in_r²SCAN": {"bader_charge_without_and_with_the_hole_e": [-0.2, 0.19], "species'_gain_of_bader_electrons_with_the_hole": 0.61, "correction_for_the_hole's_images_already_included_eV": 2.11}}, {"line": "F 1s", "atom": "F2", "which_is": "F, bonded to Si of the surface", "atoms_like_it_with_itself": 1, "bond_lengths_ang": {"surface Si": [1.57]}, "height_over_the_clean_face's_outermost_heavy_atom_ang": -0.4, "binding_energy_eV": {"r²SCAN": 692.44, "HSE06": 692.4, "PBEsol": 692.38}, "shifts": [{"from": "free F2's F bonded to F", "eV": {"r²SCAN": -4.31, "HSE06": -4.33, "PBEsol": -4.46}, "initial-state_part_in_r²SCAN_eV": -2.9, "final-state_part_in_r²SCAN_eV": -1.41}], "in_r²SCAN": {"bader_charge_without_and_with_the_hole_e": [-0.83, 0.01], "species'_gain_of_bader_electrons_with_the_hole": 0.21, "correction_for_the_hole's_images_already_included_eV": 2.25}}, {"line": "Si 2p3/2", "atom": "Si3", "which_is": "surface Si bonded to 3 O, and to F of the species", "atoms_like_it_with_itself": 1, "bond_lengths_ang": {"O": [1.6, 1.61, 1.64], "species F": [1.57]}, "height_over_the_clean_face's_outermost_heavy_atom_ang": -1.7, "binding_energy_eV": {"r²SCAN": 109.14, "HSE06": 109.2, "PBEsol": 108.87}, "shifts": [{"from": "the substrate's own line", "eV": {"r²SCAN": 0.28, "HSE06": 0.29, "PBEsol": 0.29}, "initial-state_part_in_r²SCAN_eV": -0.03, "final-state_part_in_r²SCAN_eV": 0.31}], "in_r²SCAN": {"bader_charge_without_and_with_the_hole_e": [3.24, 3.54], "correction_for_the_hole's_images_already_included_eV": 2.14}}, {"line": "O 1s", "atom": "O4", "which_is": "surface O bonded to H, and to F of the species", "atoms_like_it_with_itself": 1, "bond_lengths_ang": {"H": [0.98], "species F": [1.43]}, "hydrogen_bonds": ["donated to O, 1.98 Å from the H", "accepted from O, 2.05 Å from the H"], "height_over_the_clean_face's_outermost_heavy_atom_ang": -0.8, "binding_energy_eV": {"r²SCAN": null, "HSE06": null, "PBEsol": null}}], "agreement_of_the_functionals": {"shifts_whose_sign_they_agree_on": 3, "shifts_whose_sign_they_disagree_on": 0, "their_mean_span": "0.29 eV, or 10% of the shifts' mean size"}, "clean_face's_top_atoms'_binding_energies_in_r²SCAN_eV": ["O bonded to H and Si, 0.0 Å deep: 537.80", "O bonded to H and Si, 0.4 Å deep: 538.92", "Si bonded to 4 O, 1.7 Å deep: 108.88", "O bonded to 2 Si, 2.8 Å deep: 538.15"], "structure": {"about": "In Å, with z along the outward normal. The atoms with lines are numbered, and the rest of the species and the slab's nearest atoms follow.", "cell_ang": [[12.048, 0.0, 0.0], [-0.184, 12.041, 0.0], [0.0, 0.0, 21.0]], "atoms": ["F1 0.00 0.00 0.00", "F2 -1.66 -2.10 0.82", "Si3 -2.54 -2.25 -0.48", "O4 0.90 1.00 0.50", "H 1.31 1.23 -0.36", "O -4.07 -1.98 -0.11", "O -2.09 -1.11 -1.52", "O -2.25 -3.75 -1.06", "H -0.88 1.88 1.02", "O 0.95 1.66 -2.26", "O -1.67 2.41 0.90", "Si -1.19 -4.38 -2.13", "Si -2.35 -0.55 -3.00", "H -4.60 -4.55 -0.40", "O 1.21 -0.99 -2.71", "Si -5.44 -1.06 -0.05", "O -0.24 -3.16 -2.55", "Si 0.54 0.40 -3.25", "O -4.84 -2.05 -2.90", "O -1.07 0.37 -3.34", "Si 0.41 3.22 -2.19", "O -2.45 -1.81 -4.02"]}, "run_times": ["the ground state of a slab in VASP, in PBEsol and then r²SCAN and then HSE06, with its answer to a field (103 atoms): 654 s on 16 vCPUs (Intel Xeon).", "a core hole of a slab in VASP, in PBEsol and then r²SCAN and then HSE06, 4 runs (103 atoms): 400 to 719 s each on 16 vCPUs (AMD EPYC, Intel Xeon).", "a core hole of a slab in VASP, in r²SCAN and then HSE06, 2 runs (103 atoms): 947 to 953 s each on 16 vCPUs (AMD EPYC)."]}